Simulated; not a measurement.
{"formula": "K3ScSb2S6", "space_group": "C2/m", "property": "effective masses", "method": {"name": "r²SCAN+rVV10 without spin–orbit coupling or phonons, as the bare bands' conductivity masses, averaged over each edge's carriers at 300 K", "program": "The DFT code and BoltzTraP2 26.3.1", "known_error": "In our tests against HSE06 with spin–orbit coupling, r²SCAN's mean masses were 8% off for the electrons of 12 semiconductors and 13% off for the holes of nine, which were mostly too light."}, "notes": ["A carrier's mass is the harmonic mean over directions.", "The distance to the next band is the least at one k-point, among the states within 0.1 eV of the edge.", "Spin–orbit coupling on its heavy atoms can change the masses markedly.", "Values are capped at 50 mₑ. A heavier mass is only rough, and the interpolation's noise can make it far too light.", "Coordinates of k are in the reciprocal axes of the conventional cell.", "The remaining notes are on the crystal's structure and ground state.", "The gap in r²SCAN+rVV10 is typically 20 to 30% too narrow, by our tests."], "values": {"electron_mass_mₑ": 0.62, "electron_masses_by_direction_mₑ": {"along a": 0.41, "along b": 0.43, "normal to the ab plane": 28}, "electron_density_of_states_mass_mₑ": 1.3, "effective_density_of_conduction_states_at_300_K_per_cm3": 3.5e+19, "conduction_bottom_at": "zone-boundary point k = (0, 0, 0.5)", "distance_to_the_next_conduction_band_eV": 0.7, "hole_mass_mₑ": 0.76, "hole_masses_by_direction_mₑ": {"along b": 0.49, "along a": 0.53, "normal to the ab plane": "over 50"}, "hole_density_of_states_mass_mₑ": 5.5, "effective_density_of_valence_states_at_300_K_per_cm3": 3.3e+20, "valence_top_at": "zone-boundary point k = (0.5, 0.5, −0.5)", "distance_to_the_next_valence_band_eV": 0.42}, "structure": {"cell": {"a": 6.876, "b": 11.908, "c": 7.58, "beta": 107.62}, "sites": [["K", "2a", 0, 0, 0], ["K", "4g", 0, 0.329, 0], ["Sc", "2d", 0, 0.5, 0.5], ["Sb", "4h", 0, 0.1662, 0.5], ["S", "4i", 0.2489, 0, 0.7023], ["S", "8j", 0.2263, 0.3407, 0.7008]], "relaxed_in": "r²SCAN+rVV10", "starting_structure": "a calculated one from the Alexandria database"}, "ground_state": {"method": "r²SCAN+rVV10", "program": "dft", "energy_above_hull_meV_per_atom": 36, "magnetic_order": "none"}, "notes_on_the_results": {"notes": ["The valence band comes within 0.02 eV of its top at the zone-boundary point k = (0, 0, 0.5) too.", "Holes, whose edge lies at the zone-boundary point k = (0.5, 0.5, −0.5): 0.49 mₑ along b, 0.53 along a and 95 normal to the ab plane, with a harmonic mean of 0.76. Their band comes within 0.02 eV of that edge at the zone-boundary point k = (0, 0, 0.5), where the gap counts as direct. Their density-of-states mass, with all bands and valleys, is 5.54 mₑ. At the edge's own wavevector, the next band lies 1.09 eV lower. Among the states within 0.1 eV of the edge, that vertical distance falls to about 0.42 eV."]}, "run_times": {"this_property": ["r²SCAN+rVV10 single point with band energies, 6 runs (12 atoms, 32 k-points): from 6 s (bands at 151 k-points) to 17 s (bands at 55 k-points) on 16 vCPUs, summing to 68 s.", "r²SCAN+rVV10 single point with band energies (12 atoms, 32 k-points, bands at 1 k-point): 10 s on 4 vCPUs (Intel Xeon).", "BoltzTraP2, band interpolation and Boltzmann transport (12 atoms, 3 bands, 718 irreducible k-points): 31 s on 4 vCPUs (AMD EPYC).", "Together these used 21 vCPU-minutes."]}}